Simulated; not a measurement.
{"formula": "LiF", "space_group": "Fm-3m", "property": "the elastic constants, and the bulk, shear and Young's moduli", "method": {"name": "small strains, starting from the crystal as relaxed in SCAN", "program": "VASP 6.6.1", "run_in": "SCAN", "as_run": ["VASP left the PAW compensation charge out of the functional (LNOAUGXC), except in each run's rough start in PBEsol.", "The strained cells have a finer grid for the orbitals than the relaxation had (PREC = Accurate).", "VASP strained the relaxed crystal, in SCAN."], "in_general": "The cell is strained slightly along each independent direction, its atoms are relaxed, and the elastic constants are read from the stresses, in the ground state's own method and magnetic order. The moduli are Hill's means for a dense polycrystal at 0 K. They say how a perfect crystal gives at first, and nothing of when it yields or breaks. Our DFT code, VASP or ABINIT gives the forces and stresses, and our own scripts fit the constants to them. Outside our DFT code they also relax the atoms, and they correct VASP's stress for its cutoff."}, "notes": ["VASP strained the relaxed crystal, in SCAN."], "values": {"bulk_modulus_in_GPa": 79, "shear_modulus_in_GPa": 59, "Young's_modulus_in_GPa": 142}, "structure": {"cell": {"a": 3.986}, "sites": [["Li", "4a", 0, 0, 0], ["F", "4b", 0.5, 0.5, 0.5]], "relaxed_in": "SCAN", "starting_structure": "a measured one from the Crystallography Open Database"}, "notes_on_the_results": {"notes": ["Elastic constants in GPa (atoms relaxed under strains of about 1%): C₁₁ = 143, C₁₂ = 47.8, C₄₄ = 68.1.", "A polycrystal, by Hill's mean: bulk modulus 79.5 GPa, shear modulus 58.9 GPa, Young's modulus 142 GPa, Poisson's ratio 0.20.", "VASP left the PAW compensation charge out of the functional (LNOAUGXC), except in each run's rough start in PBEsol. The crystal was first relaxed again with that setting, which made its volume 0.8% smaller. This calculation doesn't test the error that LNOAUGXC itself brings.", "The strained cells have a finer grid for the orbitals than the relaxation had (PREC = Accurate).", "Each strained cell's stress is from a further run on its relaxed atoms, which was restarted until that stress changed by under 0.004 GPa."]}, "run_times": {"this_calculation": ["VASP, SCAN single point for the elastic constants, 4 runs (2 atoms): from 31 s (7×7×7 k-mesh, light settings) to 2.8 min (10×10×10 k-mesh, restarted until its stress was steady) on 4 vCPUs, summing to 6.6 min.", "The learned potential PET-OMat, finite-difference Hessian to precondition DFT's relaxation for the elastic constants, 3 runs (2 atoms): 1 to 16 s each on 4 vCPUs, summing to 19 s.", "VASP, SCAN relaxation for the elastic constants (2 atoms, 7×7×7 k-mesh, 3 steps): 96 s on 4 vCPUs (AMD EPYC).", "VASP, SCAN relaxation in a fixed cell for the elastic constants, 2 runs (2 atoms, 10×10×10 k-mesh, 1 step): 91 s to 1.8 min each on 4 vCPUs (AMD EPYC).", "Together these used 47 vCPU-minutes."]}}